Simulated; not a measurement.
{"formula": "Mg17GaAl11", "space_group": "Cm", "property": "surface energy and work function", "of": {"face": "(1 1 -1)", "terminations": ["2 Mg, with 2 Al at 0.23 Å, Mg at 0.38 Å, 2 Mg at 0.60 Å, Mg at 0.82 Å and GaAl2 at 1.57 Å beneath it as cut", "2 Mg, with 2 Al at 0.22 Å, Mg at 0.38 Å, 2 Mg at 0.59 Å, Mg at 0.81 Å and 3 Al at 1.57 Å beneath it as cut"]}, "method": {"name": "r²SCAN on a slab", "program": "dft", "known_error": "In our r²SCAN tests, work functions were 0.2 eV too low on average and up to 0.7 (37 faces of 16 crystals), and five elements' mean surface energies within 21% of measurement; compounds' are untested."}, "notes": ["The surface stress is rough: in our test on one face of a metal, it went from 0.8 to 1.9 N/m with the mesh and the thickness.", "The cut breaks 19.4 Mg–Al (2.87 to 3.17 Å), 18.1 Mg–Mg (3.03 to 3.52 Å) and 1.3 Mg–Ga (3.15 Å) bonds per nm², for the two new faces together.", "The slab's two sides differ, so its energy and stress are their means, and any pair of numbers is in the order of the terminations.", "The slab is bare and stoichiometric. A learned potential (PET-OMat) chose its cut and starting positions, from which r²SCAN relaxed it, with its middle held. A reconstruction may have been missed, and no other thickness was tried."], "structure": {"cell": {"a": 10.451, "b": 14.769, "c": 9.056, "beta": 125.29}, "sites": [["Mg", "2a", 0, 0, 0], ["Mg", "2a", 0.0004, 0, 0.3446], ["Mg", "2a", 0.3174, 0, 0.0594], ["Mg", "2a", 0.3433, 0, 0.6863], ["Mg", "2a", 0.6037, 0, 0.6332], ["Mg", "4b", 0.0153, 0.3015, 0.6621], ["Mg", "4b", 0.0412, 0.3563, 0.3464], ["Mg", "4b", 0.1993, 0.1989, 0.0291], ["Mg", "4b", 0.3276, 0.327, 0.3456], ["Mg", "4b", 0.3423, 0.3421, 0.7424], ["Mg", "4b", 0.4453, 0.1572, 0.9481], ["Ga", "2a", 0.6307, 0, 0.1636], ["Al", "2a", 0.8127, 0, 0.5235], ["Al", "4b", 0.0927, 0.0927, 0.7114], ["Al", "4b", 0.1841, 0.1833, 0.531], ["Al", "4b", 0.2262, 0.4075, 0.9795], ["Al", "4b", 0.2764, 0.0907, 0.3443], ["Al", "4b", 0.4979, 0.3164, 0.1597]], "relaxed_in": "r²SCAN", "starting_structure": "a calculated one from the Materials Project", "slab": {"atoms": 58, "thickness_A": 14.8, "surface_cell": {"a": 9.05, "b": 9.05, "gamma": 109.5}}}, "values": {"mean_surface_energy_J_per_m2": 0.71, "work_function_eV": [3.78, 3.78], "mean_tensile_surface_stress_averaged_over_directions_N_per_m": 1.4, "outer_atoms_move_out_from_slab_middle_A": [{"Mg": -0.03}, {"Mg": -0.02}]}, "ground_state": {"method": "r²SCAN", "program": "dft", "energy_above_hull_meV_per_atom": 5, "magnetic_order": "none"}, "notes_on_the_results": {"notes": ["Another cut of this face gives 0.8 J/m², as the mean of its two sides."]}, "run_times": {"this_property": ["The learned potential PET-OMat, first guess at the structure, which DFT may not use (29 atoms): 9 s on 4 vCPUs (Intel Xeon).", "The learned potential PET-OMat, screening and relaxations of candidate slabs, 3 runs (at most 112 atoms): from 52 s (1 face) to 3.0 min (12 faces) on 16 vCPUs, summing to 4.9 min.", "r²SCAN relaxation in a fixed cell, 6 runs (58 atoms, 16 k-points, cell with vacuum, 4 steps): 69 s to 2.4 min each on 16 vCPUs (Intel Xeon), summing to 11 min.", "r²SCAN single point, 9 runs: from 80 s (29 atoms, 324 k-points) to 2.8 min (58 atoms, 36 k-points, cell with vacuum) on 16 vCPUs (Intel Xeon), summing to 20 min.", "Together these used 9.5 vCPU-hours.", "These runs were for 6 cuts of its faces together."]}}